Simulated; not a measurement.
{"formula": "Sc2SnS", "space_group": "R-3m", "property": "Bader charges", "method": {"name": "r²SCAN, with Bader's analysis of the density", "program": "our DFT code", "known_error": "In our tests on over 100 crystals, our DFT code's and VASP's mean charges of an element differed by 0.01 e in the median, and by about 0.3 e at most, in perchlorates, where our DFT code's match a calculation with all the electrons."}, "notes": ["A Bader charge is not an oxidation state: in a salt it's usually smaller, and in an alloy it also counts how the atoms share the space.", "Our own script averages the atoms' charges, and gives any maximum of the density on a bond between two like atoms of a non-metal or metalloid to those atoms.", "Electrons between the atoms, as in an electride, count as an atom's unless the density has a maximum there.", "The values leave out spin–orbit coupling."], "values": {"mean_charges_e": {"Sc": 1.51, "Sn": -1.32, "S": -1.7}, "mean_basin_volumes_Å3": {"Sc": 11.8, "Sn": 34.9, "S": 24.5}}, "structure": {"cell": {"a": 3.617, "c": 22.004}, "sites": [["Sc", "6c", 0, 0, 0.2336], ["Sn", "3a", 0, 0, 0], ["S", "3b", 0, 0, 0.5]], "relaxed_in": "r²SCAN", "starting_structure": "a calculated one from the Alexandria database"}, "ground_state": {"method": "r²SCAN", "program": "our DFT code", "energy_above_hull_meV_per_atom": 81, "magnetic_order": "none"}, "run_times": {"this_property": ["Our DFT code, r²SCAN single point with Bader charges (4 atoms, 2,700 k-points): 29 s on 4 vCPUs (Intel Xeon)."]}}